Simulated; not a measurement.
{"formula": "SrCo6O11", "space_group": "P6_3/mmc", "property": "relaxed structure and formation energy", "method": {"name": "r²SCAN+U (U = 2.3 eV on Co)", "program": "dft", "known_error": "On oxides and halides with a U in our tests, it missed measured formation enthalpies by 0.03 eV per atom and volumes by 1% on average. Its competing phases and elements may have used any of our builds. Put on one zero, their energies agreed within 0.13 meV per atom in nine of ten, but about one magnetic run in fifty ended in another state."}, "notes": ["A learned potential took the relaxation's first steps, and DFT finished it. No distortion of lower symmetry was looked for, except any that an order of spins or orbitals brings, so the crystal may be unstable against one.", "The hull is built from a list of measured and predicted phases of these elements, in the same method. Most of those were relaxed by a learned potential and then loosely by DFT, which in a few left the potential's cell as it was.", "The energies of the metals with a U, and of O₂, F₂ and Cl₂, each have a shift that is fitted to measured formation enthalpies.", "A label such as Co1 counts that element's sites, in the structure's order.", "The formation energy is relative to fcc Sr (ferromagnetic in r²SCAN, unlike the real metal; the moments lower that metal by about 8 meV per Sr atom), Co's fitted energy and O₂'s fitted energy.", "Its gap is called direct or indirect in the zone of the magnetic cell, which is twice as large as the crystal's primitive cell and folds its bands.", "In our tests on oxides, the gap in r²SCAN with a U missed measured ones by 0.5 eV on average, and was about as often too wide as too narrow.", "r²SCAN+U can choose the wrong magnetic order, or give one to a crystal that really has none."], "caution": "Some of these results are doubtful; see the notes after them.", "structure": {"cell": {"a": 5.594, "c": 12.728}, "sites": [["Sr", "2c", "1/3", "2/3", 0.25], ["Co", "2d", "1/3", "2/3", 0.75], ["Co", "4e", 0, 0, 0.1498], ["Co", "6g", 0.5, 0, 0], ["O", "4f", "1/3", "2/3", 0.5781], ["O", "6h", 0.8574, 0.7148, 0.25], ["O", "12k", 0.176, 0.352, 0.0781]], "relaxed_in": "r²SCAN+U (U = 2.3 eV on Co)", "before_relaxation": {"source": "a calculated one from the Materials Project", "space_group": "P6_3/mmc", "cell": {"a": 5.585, "c": 12.299}, "sites": [["Sr", "2c", "1/3", "2/3", 0.25], ["Co", "2d", "1/3", "2/3", 0.75], ["Co", "4e", 0, 0, 0.1466], ["Co", "6g", 0.5, 0, 0], ["O", "4f", "1/3", "2/3", 0.5852], ["O", "6h", 0.8547, 0.7094, 0.25], ["O", "12k", 0.1747, 0.3494, 0.0794]]}}, "values": {"formation_energy_eV_per_atom": -1.369, "energy_above_hull_meV_per_atom": 40, "band_gap_eV": 0.87, "gap_is_direct": false, "least_direct_gap_eV": 0.9, "density_g_per_cm3": 5.94, "volume_Å3_per_atom": 9.58, "magnetic_order": "antiferromagnetic", "kind_of_order_is_decided_in_this_method": false, "net_moment_μB_per_formula_unit": 0.0, "dimensions_of_bonding": 3, "is_polar": false, "nearest_neighbours_Å": {"Co–O": 1.85, "Sr–O": 2.67}, "neighbours": {"Sr": "12 O (6 at 2.67 and 6 at 2.81 Å) [SrO₁₂ anticuboctahedron]", "Co1": "5 O (3 at 1.85 and 2 at 2.19 Å) [CoO₅ trigonal bipyramid]", "Co2": "6 O (3 at 1.88 and 3 at 1.93 Å) [CoO₆ octahedron, angles 79 to 100°]", "Co3": "6 O (4 at 1.86 and 2 at 1.90 Å) [CoO₆ octahedron, angles 84 to 96°]", "O1": "4 Co (3 at 1.90 and 1 at 2.19 Å)", "O2": "3 Co (1 at 1.85 and 2 at 1.88 Å) and 2 Sr at 2.81 Å", "O3": "3 Co (2 at 1.86 and 1 at 1.93 Å) and 1 Sr at 2.67 Å"}, "shortest_distances_of_other_pairs_Å": {"Co–Co": 2.55, "Sr–Co": 3.23}, "lowest_mixture_of_other_formulas": [{"formula": "SrCo3O6", "space_group": "C2", "share_of_atoms": 0.556, "formation_energy_eV_per_atom": -1.619, "structure_is_by_analogy": true}, {"formula": "Co3O4", "space_group": "Fd-3m", "share_of_atoms": 0.389, "formation_energy_eV_per_atom": -1.309, "structure_is_from": "the Materials Project"}, {"formula": "O2", "share_of_atoms": 0.056}], "energy_above_that_mixture_meV_per_atom": 40}, "notes_on_the_results": {"notes": ["A like structure relaxes to a lower minimum, which may have another magnetic order, so the kind of order isn't decided.", "Through its 12 O, Sr shares faces with 6 Co, edges with 9 Co, and corners with 6 Sr. Through its 5 O, Co1 shares edges with 3 Sr, and corners with 12 Co (Co–O–Co 122 to 137°). Through its 6 O, Co2 shares faces with 3 Sr and 1 Co, and corners with 9 Co (Co–O–Co 126 to 137°). Through its 6 O, Co3 shares edges with 2 Sr and 4 Co, and corners with 6 Co (Co–O–Co 122 to 126°).", "Another structure of this formula, one from the Materials Project in space group P6_3/mmc, which starts out like the crystal and relaxes to a lower minimum, lies 15 meV per atom below the crystal. That structure has a formation energy of −1.384 eV per atom and 9.5 Å³ per atom, and is listed with 36 atoms in its primitive cell. On its own mesh of k-points, that structure's gap is 1.2 eV in r²SCAN+U (a full calculation may find another magnetic order, and a gap that differs by about 1 eV).", "Occupations of the d shells' natural orbitals, out of 1 for each spin, with U = 2.3 eV on Co: Co1, majority 0.99, 0.98 × 3, 0.97 and minority 0.96, 0.95, 0.18 × 2, 0.11; Co2, majority 0.98 × 3, 0.36, 0.34 and minority 0.98 × 2, 0.97, 0.34, 0.33; Co3, majority 1.00, 0.99 × 2, 0.57, 0.52 and minority 0.99 × 2, 0.48, 0.34, 0.22.", "The electrons with a U may settle in several states, and this is the lowest that a search found in this cell."]}, "run_times": {"relaxation_and_ground_state": ["The learned potential PET-OMat, first guess at the structure, which DFT may not use (36 atoms): 11 s on 4 vCPUs (AMD EPYC).", "r²SCAN+U single point, 10 runs (36 atoms, 32 k-points, spin-polarised): 29 s to 9.3 min each on 4 vCPUs (AMD EPYC), summing to 39 min.", "r²SCAN+U single point, 35 runs (spin-polarised): from 11 s (36 atoms, 81 k-points, light settings) to 6.2 min (36 atoms, 108 k-points, light settings) on 16 vCPUs (AMD EPYC), summing to 34 min.", "r²SCAN+U search for the lowest filling of the orbitals, 2 runs (36 atoms, 18 k-points, spin-polarised, light settings): 13 to 18 min each on 16 vCPUs (AMD EPYC).", "r²SCAN+U search for the lowest filling of the orbitals (72 atoms, 4 k-points, spin-polarised, light settings): 2.7 min on 4 vCPUs (AMD EPYC).", "r²SCAN+U single point, with its SCF unconverged, 2 runs (36 atoms, 32 k-points, spin-polarised): 9.9 to 14 min each on 4 vCPUs (AMD EPYC).", "r²SCAN+U single point, with its SCF unconverged, 2 runs (36 atoms, 108 k-points, spin-polarised, light settings): 7.1 to 9.1 min each on 16 vCPUs (AMD EPYC).", "r²SCAN+U single point, 5 runs (36 atoms, spin-polarised): from 3.5 min (108 k-points, light settings) to 7.8 min (32 k-points) on 16 vCPUs (AMD EPYC), summing to 28 min.", "r²SCAN+U single point (36 atoms, 81 k-points, light settings): 34 s on 4 vCPUs (AMD EPYC).", "r²SCAN+U single point, 2 runs (36 atoms, 108 k-points, spin-polarised, light settings): 7.2 to 15 min each on 32 vCPUs (AMD EPYC).", "r²SCAN+U relaxation, 6 runs (spin-polarised): from 24 s (36 atoms, 81 k-points, 6 steps) to 16 min (36 atoms, 147 k-points, 19 steps) on 16 vCPUs (AMD EPYC), summing to 32 min.", "r²SCAN+U relaxation, 2 runs (36 atoms): 30 s (147 k-points, 2 steps) and 91 s (81 k-points, 7 steps) on 16 vCPUs (AMD EPYC).", "r²SCAN+U single point with band energies, 3 runs (72 atoms, 60 k-points, spin-polarised): from 2.7 min (bands at 20 k-points) to 5.6 min (bands at 69 k-points) on 16 vCPUs (AMD EPYC), summing to 12 min.", "Together these used 58 vCPU-hours."]}}